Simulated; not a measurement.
{"molecule": "Ga(iPr)3", "what": "The cross section and rate for the ionisation of triisopropylgallium by electrons, with its polarisability, in the gas", "formula": "C9H21Ga", "ligands": {"iPr": "isopropyl"}, "about": "Each species is calculated as one molecule in vacuum, in its lowest form found. Molecules are chosen to fill series, and some have never been made.", "series": ["The ions of M(iPr)3, in the gas", "The ions of GaX3, in the gas", "The ions of GaMe₃₋ₙ(iPr)ₙ, in the gas", "The ions of Ga(iPr)ₙ, in the gas"], "method": {"structure": "The lowest form found of the neutral, a singlet, from starts that the learned potential OrbMol-v2 proposed. It was relaxed in ωB97X-D3(BJ), in PySCF.", "cross_section": "The binary-encounter-Bethe (BEB) model of Kim and Rudd (Phys. Rev. A 50, 3954), a formula with no fitted constant, on the binding and kinetic energies of Hartree–Fock orbitals from PySCF 2.15.1. Those are in def2-TZVP. The level with the largest share (100%) of the orbital that ωB97X-D3(BJ)'s ion lacks is moved to ωB97M-V's vertical ionisation energy, as is any that lies above that, and the others keep Hartree–Fock's energies, which are often too deep. The rates depend strongly on those levels, so they're rougher than the peak. It's the total over all the ions that a collision gives, but leaves out excitation followed by autoionisation. Orbitals of like energies are listed together. Atoms beyond Ne have that basis uncontracted, and SBKJC core potentials, after Huo and Kim (Chem. Phys. Lett. 319, 576). Ionisation from those cores is left out.", "on_G₀W₀'s_levels": "The same sum, on ωB97X-D3(BJ)'s orbitals in that basis, with their binding energies from PySCF's G₀W₀ (density-fitted, by analytic continuation), and with no level moved. Each estimates a band of the photoelectron spectrum, without spin–orbit coupling, though beyond about 20 eV a real band often breaks up into satellites. Levels that DFT puts deeper than 40 eV only keep DFT's energies, and are marked so. A level's make-up is Löwdin's, in the free atoms' orbitals.", "dipole_and_polarisability": "ωB97M-V without its VV10 term, in PySCF, with all electrons in x2c-TZVPPall and diffuse functions. The polarisability is the electronic part alone, from the dipole in small static fields."}, "checks_against_measurements": ["On 13 measured peak cross sections of main-group molecules (etchants, CO2 and halides of Si, Ga, Ge and Sn), BEB on Hartree–Fock's levels is off by a mean of 1.54 Å² (20.6%), and it misses the limits that were set beforehand (20% in values, 50% in their differences, and 85% of those with the right sign). Its mean signed error is -9.8%, and its largest is 3.71 Å². Its differences between related molecules are 38% off, and 10 of the 11 that are clearly not zero have the right sign. On those 13, BEB on G₀W₀'s levels is off by 22.7%, and misses the limits too. On 7 more (alcohols, oxides of nitrogen and C2H2), which are too few to judge, the two are off by 12.5% and 20.6%, or 16.1% and 19.5% with a rough value for SiMe4.", "The rates, and the cross sections away from the peak, aren't checked.", "On 240 measured photoelectron bands up to 20 eV, of 50 small closed-shell molecules with no metal (matched in order), G₀W₀ is off by a mean of 0.24 eV (1.6%) and at most 1.0 eV, which passes the limit of 3% that was set beforehand. On 58 measured first bands of closed shells, many with heavy atoms, G₀W₀ is off by a mean of 0.15 eV (1.3%) and at most 0.5 eV, which passes the limit of 3% that was set beforehand. Radicals' aren't checked.", "On 16 measured polarisabilities (of hydrides, halides, three metallocenes and OsO4), ωB97M-V is off by a mean of 0.31 Å³ (3.6%), which passes the limit of 6% that was set beforehand, as do its trends. It had no case like this one, so this counts as unchecked."], "vertical_ionisation_energy_eV": {"ωB97M-V": 8.31, "PBE0-D3(BJ)": 8.01, "r²SCAN-D4": 7.82, "B2GP-PLYP-D3(BJ)": 8.23}, "Hartree–Fock_orbitals_[binding_eV,kinetic_eV,electrons]": [[9.2, 37.0, 4, "moved to the ionisation energy"], [12.5, 28.6, 2], [12.8, 32.0, 12], [14.3, 26.8, 6], [14.9, 28.0, 6], [15.7, 25.4, 4], [16.1, 25.5, 2], [16.5, 24.3, 4], [17.0, 22.5, 2], [21.1, 34.8, 6], [25.0, 35.1, 6], [28.2, 43.1, 6], [30.9, 343.9, 10], [122.0, 166.8, 6], [178.0, 88.6, 2], [305.1, 435.9, 18]], "BEB_cross_section_Å²": {"10 eV": 0.643, "12 eV": 1.38, "15 eV": 3.63, "20 eV": 9.77, "30 eV": 18.8, "50 eV": 26.4, "70 eV": 27.9, "100 eV": 27.2, "200 eV": 21.6, "500 eV": 12.7, "1000 eV": 7.79}, "its_peak": {"eV": 74, "Å²": 28.0}, "BEB_rate_coefficient_for_Maxwellian_electrons_m³_per_s": {"kT = 2 eV": {"value": 8.5e-16, "with_the_methods'_highest_and_lowest_ionisation_energies": [8.5e-16, 1.1e-15]}, "kT = 3 eV": {"value": 5.9e-15, "with_the_methods'_highest_and_lowest_ionisation_energies": [5.9e-15, 6.9e-15]}, "kT = 5 eV": {"value": 3.6e-14, "with_the_methods'_highest_and_lowest_ionisation_energies": [3.6e-14, 4e-14]}, "kT = 10 eV": {"value": 1.9e-13, "with_the_methods'_highest_and_lowest_ionisation_energies": [1.9e-13, 2e-13]}}, "on_G₀W₀'s_levels": {"G₀W₀_levels_[binding_eV,kinetic_eV,electrons,make-up]": [[8.6, 39.0, 4, "64% C 2p"], [11.9, 31.4, 8, "58% C 2p, 34% H 1s"], [12.0, 33.4, 6, "71% C 2p, 27% H 1s"], [13.5, 27.5, 6, "59% C 2p, 38% H 1s"], [13.9, 29.1, 6, "69% C 2p, 28% H 1s"], [14.6, 26.4, 4, "66% C 2p, 29% H 1s"], [15.0, 26.1, 2, "68% C 2p, 27% H 1s"], [15.5, 24.6, 6, "67% C 2p, 24% H 1s"], [18.8, 37.4, 6, "32% C 2s, 31% H 1s"], [22.1, 37.8, 6, "48% C 2s, 34% H 1s"], [24.4, 243.5, 6, "64% Ga 3d, 20% C 2s"], [24.9, 139.7, 6, "42% C 2s, 34% Ga 3d"], [25.0, 347.9, 4, "98% Ga 3d"], [104.3, 165.6, 6, "100% Ga 3p", "DFT's"], [155.1, 87.9, 2, "99% Ga 3s", "DFT's"], [279.2, 435.5, 18, "99% C 1s", "DFT's"]], "BEB_cross_section_Å²": {"10 eV": 0.475, "12 eV": 1.19, "15 eV": 4.43, "20 eV": 11.5, "30 eV": 21.5, "50 eV": 29.2, "70 eV": 30.6, "100 eV": 29.6, "200 eV": 23.5, "500 eV": 13.9, "1000 eV": 8.51}, "its_peak": {"eV": 72, "Å²": 30.7}, "BEB_rate_coefficient_for_Maxwellian_electrons_m³_per_s": {"kT = 2 eV": 8.5e-16, "kT = 3 eV": 6.5e-15, "kT = 5 eV": 4.2e-14, "kT = 10 eV": 2.2e-13}, "agreement": "Its first level, at 8.59 eV, is 3% above ωB97M-V's vertical ionisation energy without its spin–orbit shift. Its peak is 10% above that on Hartree–Fock's levels, and its rate at kT = 3 eV is 10% above theirs."}, "in_ωB97M-V": {"dipole_moment_D": 0.36, "mean_polarisability_Å³": 21.1}, "atoms_in_ωB97X-D3(BJ)_Å": "Ga 0.000 0.000 0.000; C -1.050 0.111 2.746; C -1.110 -0.737 1.472; C -0.654 -2.181 1.738; H -1.421 1.136 2.579; H -0.016 0.201 3.121; H -1.653 -0.329 3.562; H -2.156 -0.775 1.118; H 0.399 -2.222 2.069; H -1.255 -2.658 2.534; H -0.738 -2.816 0.840; C 0.908 -1.676 -2.136; C -0.232 -0.685 -1.849; C -1.603 -1.328 -2.082; H 1.902 -1.212 -2.020; H 0.872 -2.546 -1.456; H 0.852 -2.076 -3.165; H -0.116 0.169 -2.541; H -1.774 -2.170 -1.390; H -2.427 -0.612 -1.926; H -1.702 -1.727 -3.108; C 2.025 1.970 -0.823; C 1.501 1.233 0.413; C 2.614 0.417 1.092; H 1.248 2.597 -1.290; H 2.878 2.629 -0.579; H 2.374 1.263 -1.595; H 1.136 1.976 1.144; H 3.008 -0.370 0.424; H 2.262 -0.081 2.011; H 3.473 1.053 1.373", "run_times": ["ωB97X-D3(BJ) relaxations of a neutral species, with its vibrations, and its single points in four functionals and with spin–orbit coupling, and its ions at that structure, its Hartree–Fock orbitals and its dipole in small fields, in PySCF (31 atoms): 1,380 s on 16 vCPUs (AMD EPYC).", "ωB97X-D3(BJ) single points of a neutral and its cation, with the neutral's Hartree–Fock orbitals and G0W0 levels, in PySCF (31 atoms): 398 s on 16 vCPUs (Intel Xeon)."]}